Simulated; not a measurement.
{"formula": "ZrW2O8", "space_group": "P2_13", "property": "the elastic constants, and the bulk, shear and Young's moduli", "method": {"name": "small strains, starting from the crystal as relaxed in optB88-vdW", "program": "VASP 6.6.1", "run_in": "optB88-vdW", "as_run": ["VASP strained the relaxed crystal, in optB88-vdW."], "in_general": "The cell is strained slightly along each independent direction, its atoms are relaxed, and the elastic constants are read from the stresses, in the ground state's own method and magnetic order. The moduli are Hill's means for a dense polycrystal at 0 K. They say how a perfect crystal gives at first, and nothing of when it yields or breaks. Our DFT code, VASP or ABINIT gives the forces and stresses, and our own scripts fit the constants to them. Outside our DFT code they also relax the atoms, and they correct VASP's stress for its cutoff."}, "notes": ["VASP strained the relaxed crystal, in optB88-vdW."], "values": {"bulk_modulus_in_GPa": 93, "shear_modulus_in_GPa": 30, "Young's_modulus_in_GPa": 81}, "structure": {"cell": {"a": 9.252}, "sites": [["Zr", "4a", 0.2511, 0.2511, 0.2511], ["W", "4a", 0.5917, 0.5917, 0.5917], ["W", "4a", 0.8507, 0.8507, 0.8507], ["O", "4a", 0.4836, 0.4836, 0.4836], ["O", "4a", 0.7415, 0.7415, 0.7415], ["O", "12b", 0.0377, 0.8075, 0.8171], ["O", "12b", 0.0436, 0.3015, 0.1878]], "relaxed_in": "optB88-vdW", "starting_structure": "a measured one from the Crystallography Open Database"}, "notes_on_the_results": {"notes": ["Elastic constants in GPa (atoms relaxed under strains of about 1%): C₁₁ = 145, C₁₂ = 67.9, C₄₄ = 25.0.", "A polycrystal, by Hill's mean: bulk modulus 93.5 GPa, shear modulus 29.7 GPa, Young's modulus 80.7 GPa, Poisson's ratio 0.36."]}, "run_times": {"this_calculation": ["The learned potential PET-OMat, finite-difference Hessian to precondition DFT's relaxation, 3 runs (44 atoms): 9 to 28 s each on 4 vCPUs (AMD EPYC), summing to 63 s.", "VASP, optB88-vdW relaxation in a fixed cell for the elastic constants, 3 runs (44 atoms, 32 k-points): from 13 min (3 steps) to 2.3 h (10 steps) on 32 vCPUs (AMD EPYC), summing to 3.9 h.", "Together these used 124 vCPU-hours."]}}